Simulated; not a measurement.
{"step": "Al(CH3)2Cl* → Al(CH3)Cl* + CH3*", "covered_by": "CH3CH(CH3)O*, 5 in the cell, or 3.6 a nm²", "face": "Al₃Ti(110)", "about": "Part of a network of reactions for the thermal atomic layer deposition of Al3Ti on itself. The slab was cut from the crystal at rev-vdW-DF2's lattice (a = 3.833, c = 8.610 Å), and is 8.1 Å thick, with its lowest 57% of atoms held and Al outermost. In rev-vdW-DF2 it had the lowest surface energy of 23 endings of 9 low-index faces that aren't polar, each in its smallest cell, at chemical potentials midway between those of the film's equilibria with its two neighbouring solids. In rev-vdW-DF2's tests of this slab with Cl, CO and an adatom, a finer k-mesh than the energies' moved an energy of adsorption by up to 0.03 eV (1.9%), a wider cell (where the site was the same) by 0.007 eV (0.5%), and more held layers by 0.07 eV (4.5%), where the percentages are of those energies' mean size.", "method": "Plane-wave PAW DFT in our DFT code. rev-vdW-DF2 made the structures and vibrations, from starts that learned potentials proposed, and r²SCAN+rVV10, optB88-vdW and RPBE are single points on those structures. optB88-vdW is close kin to rev-vdW-DF2, so their agreement shows little. RPBE has no dispersion, so it binds large fragments too weakly, to the slab and to each other. A star marks what is adsorbed. Energies are electronic, with no zero-point energy unless they say so. PET-MAD ran with D3 dispersion. The slab is Al66Ti18, with its lowest 48 atoms held, in a cell of 1.40 nm² by 25 Å, with a dipole correction. Its k-mesh is 2×2 shifted for structures and 3×3 shifted for energies, which are extrapolated from a Gaussian smearing of 0.2 eV. Each energy had a search for lower electronic states. rev-vdW-DF2's also tested for a magnet, and the other methods have spin only where it found one. In a bond or a structure the slab's atoms are marked (s) and the layer's (l), and z is from the slab's highest atom under the layer alone. Atoms count as bonded within 1.22 times the sum of their covalent radii plus 0.1 Å, and hollows of different stacking aren't told apart. Wavenumbers are with the slab held still, so by the reduced mass the stretch of a bond to one of its atoms is too low, by up to about half where that atom is much the lighter. The layer is held still too, so the stretch of a heavy atom's bond to one of its light atoms can be several times too low. The layer's copies are spectators, and whatever the equation names is added to them. Every structure has that same count, which stay whole on the slab but are arranged anew, and its energy is taken against the layer alone, as its own search arranged it, which needn't be the lowest way. What is added can squeeze the spectators into the rest of a small cell, which can cost more than on a wide face at this coverage. Only a metal atom that is added, bare or in a complex, may bond to spectators, and not if one of its ligands is their like. Any other bond to one counts as another species, and so as another step. Whether such a layer would form, or last at a process's temperature, isn't tested here. Each reactant and product is at its lowest found, in a cell of its own with the whole layer. But Al(CH3)2Cl* was sought by landing the free molecule, so a lower form may lie behind a barrier. A path may pass through such a form, and the values still count from the given one.", "the_layer_alone_in_rev-vdW-DF2": {"copies_by_their_bonds": {"O to 2 Al": 5}}, "search": "The learned potential PET-MAD began 18 scans and 40 guesses with the bonds half made, tried tops in 64 further arrangements of the spectators, and refined the lowest. DFT tried 2 of its lowest paths, and a lower one may exist. Moves between sites, of the spectators too, are taken to be faster than the step.", "known_errors": ["Against 15 barriers of small molecules on Ru, Rh, Ir and NiAl, derived from measurements (three are those of functionals that match molecular beams, one of them RPBE), the mean absolute error was 0.41 eV (46% of the mean size) in rev-vdW-DF2, 0.50 (55%) in r²SCAN+rVV10, 0.35 (39%) in optB88-vdW and 0.16 (18%) in RPBE. On average rev-vdW-DF2 put the 7 from the gas 0.56 eV (77%) too low, the 5 splittings on the surface 0.29 eV (31%) too low and the 3 recombinations 0.28 eV (22%) too high. In rev-vdW-DF2, 29 differences between them of over 0.2 eV (0.87 on average) were 58% off, and 86% had the right sign. So rev-vdW-DF2 missed our pass mark (0.2 eV and 25%, with differences under 50% off and 85% right in sign). RPBE met it. Trends between faces are barely tested. No measured case had a halogen, a precursor or a large ligand, or was on Mo or a silicide.", "In all 26 whole reactions that were checked against tabulated enthalpies (of metal halides, carbonyls and RuO₄), all four methods put the way from the gaseous precursor to the film too far uphill, by a mean 1.6 to 1.9 eV a molecule (47% to 57% of the mean size). Their spread doesn't show this error, and how it's shared among the steps is unknown.", "That check is of clean faces. Among spectators only two values were checked, water's binding among O on Ru and CO's barrier to burning among O on Rh (with 0.44 of a layer, against the measured 0.5), and the mean absolute error was 0.18 eV (20% of the mean size) in rev-vdW-DF2, 0.33 (37%) in r²SCAN+rVV10, 0.18 (21%) in optB88-vdW and 0.27 (30%) in RPBE. These are too few for a pass.", "A lower arrangement may exist. A fragment that is no step's reactant has seldom had such a start.", "Of 161 random states and tops on covered faces, a search twice as long from another seed found one lower by over 0.1 eV for 29 (18%), by 1.12 eV at most, and only a higher one for 25. It found one for 1 of the 2 that had none.", "In 14 random cases with no spin in the narrower cells, VASP's r²SCAN+rVV10 gave the saddles' heights over their two ends within 0.008 eV of this program's on average (1.0% of their mean size), and 0.04 eV at worst."], "outcome": "On the lowest proposed path DFT found no saddle, and its products relaxed straight back to the reactants. The path may rise further, so the barrier is a lower bound for it. The top is no stationary point: DFT relaxed it with its reacting coordinates held where PET-MAD's path was highest, and with springs on any other bond within the adsorbate that was about to part.", "top_above_the_reactants_eV": {"covered": {"rev-vdW-DF2": 0.39, "r²SCAN+rVV10": 0.33, "optB88-vdW": 0.52, "RPBE": 0.84, "range": "0.51 eV, 98% of their mean size (0.19 eV without RPBE)"}}, "top_above_the_free_molecule_eV": {"covered": {"rev-vdW-DF2": -0.55, "r²SCAN+rVV10": -0.75, "optB88-vdW": -0.64, "RPBE": 1.59, "range": "2.34 eV, 265% of their mean size (0.20 eV without RPBE)", "signs": "differ, but only by RPBE's"}}, "entrance": "PET-MAD pressed the molecule through the layer onto the slab and lifted it off in several ways, and DFT relaxed only the highest point of the lowest one or two, with the height of its centre held and springs that keep its bonds from stretching far, which can raise it. A point whose layer then moved by over 0.8 Å is passed over, so the easiest way in may be lower. It lay 5.6 Å from the slab, and at -0.18 eV against the free molecule in rev-vdW-DF2. So no clear barrier over the gas was seen, but the potential may hide one further in. The layer moved by up to 0.5 Å in that relaxation, so a point further in may lie higher.", "rates": {"about": "By transition-state theory, at kT/h over the highest in free energy of the top and the two sides, with no tunnelling, diffusion or count of equivalent paths. Where two fragments meet, a constant is per site, and is to be multiplied by both coverages. The adsorbate's atoms vibrate harmonically on a rigid slab, with imaginary modes and those under 50 cm⁻¹ raised to that, which understates the entropy of what is loosely bound. They leave out the layer's own vibrations and the entropy of its arrangements. The products apart have no energy here, so no rise to them is counted.", "°C": [200, 300, 400], "forward": {"rev-vdW-DF2_zero_point_change_to_the_top_eV": 0.02, "rev-vdW-DF2_prefactor_over_the_top_at_300_°C_per_s": "3.0e+11", "log10_rate_constant_per_s": {"rev-vdW-DF2": [7.2, 7.9, 8.4], "r²SCAN+rVV10": [7.9, 8.5, 8.9], "optB88-vdW": [5.8, 6.8, 7.5], "RPBE": [2.4, 4.0, 5.1], "range": [5.5, 4.5, 3.8], "range_without_RPBE": [2.1, 1.7, 1.4]}}, "from_the_gas": {"about": "Of an ideal gas that is trapped at every collision, and then either leaves or takes this step, on 15 sites a nm². It assumes a free way to where the path begins, which may be a ready hole in the layer, so the real chance may be orders of magnitude lower.", "collisions_per_site_and_s_at_10_Pa": [8400.0, 7600.0, 7000.0], "log10_chance_per_collision_if_the_way_in_is_free": {"rev-vdW-DF2": [-2.0, -2.9, -3.4], "r²SCAN+rVV10": [-0.3, -1.1, -1.9], "optB88-vdW": [-1.2, -2.1, -2.8], "RPBE": [-24.9, -21.7, -19.5], "range": [24.6, 20.6, 17.6], "range_without_RPBE": [1.7, 1.8, 1.5]}}}, "in_rev-vdW-DF2": {"apart": {"Al(CH3)2Cl*": "Cl to 1 Al; Al to a spectator's O", "CH3*": "C to 1 Al"}, "along_the_path": {"before": {"eV_against_the_top_on_the_structures_mesh": -0.2, "parting_Al1–C6_Å": 2.59, "bonded": "Al to 4 Al and 1 Ti; C to 1 Al; Cl to 1 Al"}, "top": {"eV_against_the_top_on_the_structures_mesh": 0.0, "parting_Al1–C6_Å": 3.39, "bonded": "Al to 4 Al and 1 Ti; C to 1 Al; Cl to 1 Al"}}, "at_the_top": {"bonds_to_the_slab_Å": {"Al1–Ti(s)": [2.62], "Al1–Al(s)": [2.81, 2.92, 2.95, 2.95], "C6–Al(s)": [2.05], "Cl10–Al(s)": [2.49]}, "own_bonds_Å": {"Al1–C2": 1.99, "Al1–Cl10": 2.38}, "bader_charge_e": -1.35, "bader_charges_e": {"Al1": 0.96, "C2": -0.68, "C6": -0.67, "Cl10": -0.87}, "work_function_eV": {"the_layer_alone": 2.86, "with_it": 3.27}, "wavenumbers_cm-1": "74 105 127 146 160 188 195 213 246 266 284 394 434 585 603 630 648 659 1123 1156 1395 1397 1415 1419 2920 2936 2986 3011 3017 3116", "to_the_nearest_spectators_Å": ["H4–H(l) 2.11", "Cl10–H(l) 2.40", "C6–H(l) 2.40"], "structure_Å": "Al1 0.00 0.00 1.29; C2 0.92 0.53 2.98; H3 0.25 0.45 3.84; H4 1.33 1.55 2.96; H5 1.77 -0.15 3.15; C6 1.89 -2.68 2.15; H7 2.19 -3.73 2.20; H8 1.07 -2.50 2.86; H9 2.75 -2.06 2.47; Cl10 -1.47 -1.54 2.36; Ti(s) 0.01 -0.13 -1.33; Al(s) -1.39 -2.25 -0.02; Al(s) 1.40 2.11 -0.15; Al(s) 1.44 -2.32 0.18; Al(s) -1.28 2.07 -0.11; H(l) 3.35 2.19 3.02; H(l) -3.47 -2.42 3.34; H(l) 0.23 -4.39 1.93"}}, "notes": ["On the clean face's lowest proposed path DFT found no saddle, as it only falls towards the products, so there is no top to compare.", "Al(CH3)2Cl* is bound differently on the clean face (Al to 4 Al and 1 Ti; Cl to 2 Al), so the two faces' values are of unlike states.", "In RPBE the reactant lies above the free molecule at this structure, so barriers and rates from that state mean little there."], "doubts": ["Some of these results are doubtful; see the notes after them."], "notes_on_the_results": {"doubts": ["In rev-vdW-DF2 1 of 7 starts of Al(CH3)2Cl* didn't stay as they were. The lowest of those became Al(CH3)Cl* + CH3*, 0.38 eV above the given state, which may be short-lived.", "In rev-vdW-DF2 3 of 4 starts of Al(CH3)2Cl* on the clean face didn't stay as they were. The lowest of those became Al(CH3)Cl* + CH3*, 0.35 eV below the given state, which may be short-lived."]}, "run_times": ["a search for a fragment's layers with the learned potential PET-MAD (216 atoms): 9,091 s on 16 vCPUs (AMD EPYC).", "anneals by molecular dynamics, and relaxations with a learned potential, and not DFT (139 atoms): 122 s on one shared H100.", "relaxations with a learned potential, and not DFT (139 atoms): 2 s on one shared H100.", "rev-vdW-DF2 relaxation of a slab in our DFT code, 5 runs (139 atoms): 170 to 324 s each on 16 vCPUs (AMD EPYC).", "rev-vdW-DF2 single point on a slab in our DFT code, with a search for lower electronic states, 4 runs (139 to 149 atoms): 43 to 407 s each on 16 vCPUs (AMD EPYC, Intel Xeon).", "a search for a fragment's poses with the learned potential PET-MAD (94 atoms): 1,115 s on 16 vCPUs (Intel Xeon).", "a search for a step's saddles with the learned potential PET-MAD, 2 runs (94 to 149 atoms): 691 to 3,659 s each on 16 vCPUs (AMD EPYC, Intel Xeon).", "a search for a fragment's poses among spectators with the learned potential PET-MAD (149 atoms): 2,267 s on 16 vCPUs (AMD EPYC).", "rev-vdW-DF2 search for a saddle and its ends in our DFT code, with the learned potential PET-MAD choosing the steps (149 atoms): 1,087 s on 16 vCPUs (Intel Xeon).", "r²SCAN+rVV10 single point on a slab in our DFT code, with a search for lower electronic states, 2 runs (139 to 149 atoms): 133 to 196 s each on 16 vCPUs (AMD EPYC, Intel Xeon).", "optB88-vdW single point on a slab in our DFT code, with a search for lower electronic states, 2 runs (139 to 149 atoms): 128 to 172 s each on 16 vCPUs (Intel Xeon).", "RPBE single point on a slab in our DFT code, with a search for lower electronic states, 2 runs (139 to 149 atoms): 51 to 74 s each on 16 vCPUs (Intel Xeon).", "rev-vdW-DF2 force constants of an adsorbate by finite differences in our DFT code, 2 runs (149 atoms): 709 to 1,001 s each on 16 vCPUs (Intel Xeon)."]}